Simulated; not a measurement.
{"property": "adsorption energy", "adsorbate": "tBuOH", "adsorbate_name": "tert-butanol", "adsorbate_formula": "C4H10O", "surface": "bare TiN(100)", "series": ["Adsorption of water and the alcohols, ROH, on bare TiN(100), changing the group R", "Adsorption of tBuOH on the metals, nitrides and oxides that meet in selective deposition, changing the surface"], "definition": "The energy of the slab with one adsorbate, less those of the relaxed clean slab and the free adsorbate, so that a negative one means binding. It has no zero-point, thermal or spin–orbit term.", "method": "Plane-wave PAW DFT in our DFT code, with a dipole correction and Gaussian smearing of 0.2 eV, extrapolated to none. r²SCAN+rVV10 relaxed the slabs at a cutoff of 570 eV with a shifted 2×2 mesh, and their energies are single points with a Γ-centred 3×3 mesh. rev-vdW-DF2 and vdW-DF2 each relaxed the lowest structure and its references again, with no search of its own (so a looser form may be lower in it) and with the slab scaled to its own lattice, at 510 eV (570 for vdW-DF2). VASP 6.6.1 repeated the main single points at 600 eV, from two starts of the spins and with a free moment. Its slabs had real-space projectors, and each of their starts began with a rough run in RPBE. In at least one of VASP's single points the second start didn't finish, so the first was taken. The free adsorbate is in a box, at Γ with 0.01 eV of smearing, relaxed from a conformer that the learned potential OrbMol chose. Our DFT code's cutoffs are the middle of a smooth edge, and its single points have its search for lower electronic states. The slab's runs have no spin.", "slab": "The slab was cut from the bulk crystal, with 4 atomic layers. The lowest 2 are held at the bulk's places. Its cell has 52 Ti and 52 N, and one adsorbate on one side, which is 0.86 per nm².", "search": "The learned potential PET-MAD with D3 and another learned potential proposed poses from 240 starts and 48 further moves. DFT took a few steps in 10 trials, and went on to relax 5. The search was for the whole molecule, and didn't look for its reactions, whose products may lie much lower. Starts were put in contact, so a barrier may lie between the gas and a structure here.", "known_errors": "Against 5 measured energies of small molecules on RuO₂, IrO₂ and TiN, r²SCAN+rVV10 failed our check. It missed them by 0.47 eV on average (41% of their mean), mostly binding too strongly. The other methods' errors in the energies were 31% in rev-vdW-DF2, 17% in vdW-DF2 and 36% in RPBE. Against the RPA on its own structures, on Cu, Ru, Mo and TiN, r²SCAN+rVV10 bound molecules more strongly by 0.42 eV on average (44%, in 38 cases), and atoms and radicals by 0.45 eV (12%, in 17). rev-vdW-DF2 did so by 21% and 13%. In 70 random cases, two searches that were at least as thorough as this one differed by over 0.05 eV in five (by up to 1.2 eV, or about 50%), and in a sixth only one of them found a minimum with the molecule whole. So a lower structure is missed in a few per cent or more. In 25 cases, 1.3 to 2 times the area moved the energy by 0.02 eV on average (1%), and 0.19 at most. On ten metallic faces two more held layers moved CO's and O's energies by 0.06 eV on average (2%), and by 0.13 at most. ", "adsorption_energy_eV": {"r²SCAN+rVV10": -0.97, "rev-vdW-DF2": -0.82, "vdW-DF2": -0.77, "r²SCAN+rVV10 in VASP": -0.98}, "agreement": "The 3 functionals agree on the sign. They span 0.20 eV, or 21% of r²SCAN+rVV10's value.", "log10_of_the_desorption_rate_per_s": {"about": "Only an estimate, which takes the binding energy for the barrier. Its prefactor of 1e16 per second is assumed, and could be off by two or three powers of ten. Each 0.1 eV of error in the energy is about another, and r²SCAN+rVV10 mostly binds too strongly, so the true rate is probably higher, and may lie outside the range. A reaction may come first.", "150 °C": {"r²SCAN+rVV10": 4, "range_over_the_functionals": [4, 7]}, "300 °C": {"r²SCAN+rVV10": 7, "range_over_the_functionals": [7, 9]}}, "in_r²SCAN+rVV10": {"geometry": {"about": "A bond here is a distance within 0.4 Å of the sum of two covalent radii, or 0.3 Å with H.", "binding": "Its O is bonded to 1 Ti of the surface.", "bonds_to_the_surface": {"adsorbate O (which had bonds to 1 C and 1 H) to surface Ti (which had 5 N among its neighbours)": {"ang": [2.28], "bond_index_ICOBI": [0.22]}}, "height_of_its_lowest_O_over_the_outermost_N_and_Ti_ang": 2.25, "its_most_changed_bonds_free_and_adsorbed_ang": {"C–O": [[1.438, 1.457]], "O–H": [[0.962, 0.972]]}, "angles_free_and_adsorbed_deg": {"at its bonded O": [[107.7], [108.5]]}, "largest_move_in_the_slab_but_for_H_ang": {"Ti": 0.08}, "shortest_distance_to_its_periodic_images_ang": 7.05}, "parts_of_the_energy_eV": {"straining_the_slab": 0.06, "straining_the_adsorbate": 0.04, "joining_the_two_in_those_shapes": -1.07}, "rVV10's_term_within_the_whole_eV": -0.39, "bader_charges_e": {"net_on_the_adsorbate's_atoms": -0.04, "at_its_closest_bonds_before_and_after": {"adsorbate O (which had bonds to 1 C and 1 H)": [-1.11, -1.16], "surface Ti (which had 5 N among its neighbours)": [1.84, 1.9]}}, "dipole_of_the_free_adsorbate_debye": 1.57, "work_function_clean_and_covered_eV": [2.78, 2.19], "d_band_centre_of_the_clean_site_from_the_fermi_level_eV": {"Ti": 0.83}, "structure": {"about": "In Å, from the slab's nearest atom, with z along the outward normal.", "cell_ang": [[10.77, 0.0, 0.0], [0.0, 10.77, 0.0], [0.0, 0.0, 27.0]], "adsorbate": ["C -1.70 -1.37 3.31", "C -0.41 -2.19 3.31", "C -0.70 -3.67 3.16", "C 0.41 -1.91 4.56", "O 0.40 -1.80 2.17", "H -2.32 -1.62 4.17", "H -2.28 -1.57 2.40", "H -1.48 -0.30 3.36", "H -1.41 -3.84 2.34", "H 0.22 -4.22 2.95", "H -1.15 -4.06 4.07", "H 1.34 -2.49 4.53", "H 0.67 -0.85 4.62", "H -0.14 -2.18 5.46", "H 0.35 -0.83 2.06"], "nearest_atoms_of_the_slab": ["N 0.00 0.00 0.00", "Ti 0.41 -2.11 -0.09", "Ti -1.24 -4.58 -0.17", "N -1.67 -2.50 -0.04", "Ti -2.08 -0.42 -0.17", "N 0.83 -4.17 -0.01", "N 2.50 -1.67 -0.03", "Ti 2.08 0.40 -0.17", "N -4.14 -0.84 -0.01", "N -3.32 -4.98 -0.01", "Ti -3.73 -2.92 -0.18", "N -0.83 -6.64 -0.01", "Ti -0.41 2.07 -0.17", "Ti 1.24 -6.22 -0.17"]}}, "as_the_other_functionals_relaxed_it": {"rev-vdW-DF2": {"lattice_longer_by_percent": 0.1, "bond_from_its_O_to_Ti_ang": 2.29}, "vdW-DF2": {"lattice_longer_by_percent": 2.5, "bond_from_its_O_to_Ti_ang": 2.34}}, "orbital_levels_from_the_vacuum_eV": {"about": "An empty level within 1.2 eV of the vacuum is left out.", "r²SCAN+rVV10": {"free_adsorbate": {"highest_filled": -6.47}}}, "runs_below": "They are those on the slab with its adsorbate, and any that ran out of memory. The references' had like inputs, and are left out with their warnings. The first steps were stopped after six on purpose, which our DFT code can call a failure.", "run_times": ["relaxations with a learned potential, and not DFT (119 atoms): 30 s on one shared H100.", "search for poses with the learned potential PET-MAD-S 1.6.0 and D3 (119 atoms): 828 s on 16 vCPUs (Intel Xeon).", "r²SCAN+rVV10 first steps from several poses in our DFT code, 3 runs (119 atoms): 443 to 954 s each on 8 vCPUs (AMD EPYC).", "r²SCAN+rVV10 relaxation in our DFT code, 4 runs (119 atoms): 542 to 1,025 s each on 8 vCPUs (AMD EPYC).", "r²SCAN+rVV10 single point in our DFT code, 2 runs (119 atoms): 651 to 1,094 s each on 16 vCPUs (Intel Xeon).", "run in our DFT code that needed more memory: 362 s on 8 vCPUs (AMD EPYC).", "rev-vdW-DF2 relaxation in our DFT code (119 atoms): 639 s on 8 vCPUs (Intel Xeon).", "rev-vdW-DF2 single point in our DFT code (119 atoms): 124 s on 16 vCPUs (Intel Xeon).", "vdW-DF2 relaxation in our DFT code (119 atoms): 726 s on 8 vCPUs (AMD EPYC).", "vdW-DF2 single point in our DFT code (119 atoms): 128 s on 16 vCPUs (Intel Xeon)."]}